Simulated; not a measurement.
{"formula": "TeSeF", "space_group": "P-1", "property": "lattice thermal conductivity", "of": {"temperature_K": 300}, "method": {"name": "the phonons' Boltzmann equation with three-phonon, four-phonon and isotope scattering but none by electrons, and wave-like tunnelling between branches, on forces from r²SCAN+rVV10", "program": "The DFT code, phono3py 4.13 and FourPhonon 1.3, with our own scripts for the force constants", "known_error": "In our test of r²SCAN+rVV10 near 300 K on 14 crystals of layers or chains, and none of molecules, it was typically a factor of 1.4 from the measured value, and mostly too high. None of those was a metal or a magnet, or held hydrogen."}, "notes": ["Te and Se are ordered here on sites with like surroundings, over which a real sample may mix them at random. The conductivity is the ordered model's. Scattering by disorder is left out, so the disordered alloy's may be several times lower, above all where it mixes unlike masses.", "The conductivity is a mean over directions, for the perfect lattice as it is at 0 K, whether or not that survives to this temperature.", "The force constants were fitted to the forces in 244 randomly displaced supercells, without the long-range forces of Born charges, which need a gap.", "Across weak bonds the value is the least sure: in three layered crystals, other random supercells moved it by 11 to 24%, and the ratio of the best direction to the worst by up to 37%.", "The strongest bonds set the cubic forces' share, which says little of a loosely held atom.", "The carriers' medians are weighted by the heat that each mode carries, and that of the free path needn't be the product of the other two. These medians follow whichever modes still carry the heat, so more scattering can raise them.", "The carriers' speed along a direction is only its part that way, and the figures that name no direction are of the mean.", "Branches are counted from the lowest at each wavevector.", "The phonons' mesh has 2,299 wavevectors, and a listed mode's share of the heat is that of all its equivalent wavevectors together. The modes nearest Γ also stand for the longer waves that the mesh misses, so their shares, and those of the lowest frequencies, depend on the mesh. The four-phonon rates are sampled at random, so the lifetime and share of a mode that is scattered mostly that way can be far off.", "Tunnelling between branches is in the conductivity, and is left out of the shares of the heat and of the medians.", "The heat capacity and the diffusivity too are the vibrations' alone.", "The supercells' electrons are smeared by 0.2 eV, which weakens any anomaly that comes from the Fermi surface.", "Wavevectors q are in the reciprocal axes of the conventional cell.", "The values leave out spin–orbit coupling."], "caution": "Some of these results are doubtful; see the notes after them.", "structure": {"cell": {"a": 3.737, "b": 6.047, "c": 7.092, "alpha": 109.96, "beta": 103.79, "gamma": 107.13}, "sites": [["Te", "2i", 0.181, 0.0879, 0.2563], ["Se", "2i", 0.5291, 0.2495, 0.7738], ["F", "2i", 0.2758, 0.6605, 0.735]], "relaxed_in": "r²SCAN+rVV10", "starting_structure": "a calculated one from the Alexandria database"}, "values": {"conductivity_W_per_m_K": 2.7, "conductivity_by_axis_W_per_m_K": {"a": 5.7, "b": 1.7, "c": 1.6}, "principal_conductivities_W_per_m_K": [1.0, 1.4, 5.7], "isotopically_pure_conductivity_W_per_m_K": 2.7, "conductivity_in_100_nm_grains_W_per_m_K": 2.3, "conductivity_by_axis_within_one_100_nm_grain_W_per_m_K": {"a": 4.8, "b": 1.3, "c": 1.4}, "frequency_below_which_heat_is_carried_in_100_nm_grains_cm-1": {"50%": 58, "90%": 147}, "percent_of_heat_by_the_lowest_three_branches_in_100_nm_grains": 50, "lattice_thermal_diffusivity_mm2_per_s": 1.5, "isochoric_heat_capacity_MJ_per_m3_K": 1.77, "heat_carriers": {"median_free_path_nm": 10, "median_speed_km_per_s": 1.9, "median_lifetime_ps": 5.2, "percent_of_heat_capacity_that_carries_half_the_heat": 4.2}, "heat_carriers_along_the_best_direction": {"median_speed_km_per_s": 1.9, "median_lifetime_ps": 5.0, "percent_of_heat_capacity_that_carries_half_the_heat": 3.1}, "heat_carriers_along_the_worst_direction": {"median_speed_km_per_s": 0.92, "median_lifetime_ps": 7.1, "percent_of_heat_capacity_that_carries_half_the_heat": 1.6}, "frequency_below_which_heat_is_carried_cm-1": {"50%": 51, "90%": 134}, "percent_of_heat_by_frequency_cm-1": {"0 to 20": 13, "20 to 40": 24, "40 to 60": 21, "60 to 80": 19, "80 to 100": 8, "100 to 120": 4, "120 to 140": 2, "140 to 160": 3, "160 to 180": 2, "over 180": 5}, "percent_of_heat_by_branch": {"1": 16, "2": 19, "3": 21, "4": 12, "5": 11, "6": 5, "7 to 18": 16}, "modes_that_carry_the_most_heat": [{"branch": 3, "at": "q = (1/19, −1/11, 7/183)", "equivalent_wavevectors": 2, "frequency_cm-1": 25, "speed_km_per_s": 4.0, "lifetime_ps": 37, "percent_of_heat": 1.3}, {"branch": 3, "at": "q = (1/19, 0, −1/19)", "equivalent_wavevectors": 2, "frequency_cm-1": 20, "speed_km_per_s": 4.2, "lifetime_ps": 36, "percent_of_heat": 1.2}, {"branch": 3, "at": "q = (−1/19, 1/11, 1/19)", "equivalent_wavevectors": 2, "frequency_cm-1": 25, "speed_km_per_s": 3.9, "lifetime_ps": 31, "percent_of_heat": 0.9}, {"branch": 3, "at": "q = (0, 1/11, 0)", "equivalent_wavevectors": 2, "frequency_cm-1": 15, "speed_km_per_s": 3.0, "lifetime_ps": 43, "percent_of_heat": 0.8}, {"branch": 3, "at": "q = (1/19, 0, 7/183)", "equivalent_wavevectors": 2, "frequency_cm-1": 21, "speed_km_per_s": 3.9, "lifetime_ps": 26, "percent_of_heat": 0.7}, {"branch": 2, "at": "q = (1/19, 0, −1/19)", "equivalent_wavevectors": 2, "frequency_cm-1": 10, "speed_km_per_s": 2.2, "lifetime_ps": 75, "percent_of_heat": 0.7}, {"branch": 3, "at": "q = (0, 1/11, −1/11)", "equivalent_wavevectors": 2, "frequency_cm-1": 16, "speed_km_per_s": 2.9, "lifetime_ps": 39, "percent_of_heat": 0.7}, {"branch": 2, "at": "q = (0, 0, 1/11)", "equivalent_wavevectors": 2, "frequency_cm-1": 6, "speed_km_per_s": 1.4, "lifetime_ps": 150, "percent_of_heat": 0.5}], "heat_capacity_weighted_anharmonic_linewidth_percent_of_frequency": 3.7, "cubic_forces_at_classical_thermal_displacements_percent_of_harmonic": 20, "four_phonon_percent_of_heat_carrying_phonons_scattering": 15, "tunnelling_percent_of_conductivity": 5}, "ground_state": {"method": "r²SCAN+rVV10", "program": "dft", "energy_above_hull_meV_per_atom": 126, "magnetic_order": "none"}, "notes_on_the_results": {"notes": ["The direction of the lowest principal value lies 6° from the normal to a and c.", "In r²SCAN+rVV10 the crystal has no gap, or one of under 0.1 eV. Heat that electrons carry, which is most of a good metal's, is left out, and so is their scattering of phonons. In our test, InAs, InSb and black phosphorus, whose calculated gaps are under 0.1 eV, came within 13% of their measured conductivities. Cu, TiC and θ-TaN came within 15% of the lattice's part in published calculations that have that scattering, but W was 4 times as high. Al was about 2 to 3.5 times as high as published even without it. TiN, HfN, TaC and NbC, which were checked for their high values, were 4 to 9 times as high as published lattice parts.", "The conductivity would be 20% higher without four-phonon scattering, and 6% lower in the relaxation-time approximation.", "Our own correction for the longest sound waves, which phono3py's mesh samples poorly, gives 5% of the conductivity.", "The grains' walls are taken to scatter every phonon. The conductivity in grains includes 0.14 W/(m K) of tunnelling, which was calculated again with the walls' scattering added to the modes' widths. The values by axis within one grain include tunnelling.", "Tunnelling isn't calculated again for the mean values without four-phonon scattering and with one isotope of each element, but is held at 0.14 W/(m K).", "By the fitted force constants, the lowest optical mode at Γ is 44 cm⁻¹, with 54% of its kinetic energy on Te and 37% on Se; and the lowest mode of the waves that double the cell, at q = (0, 0, 1/2), is 19 cm⁻¹, with 53% of its kinetic energy on Te and 38% on Se. Under 40 cm⁻¹ the fit can be off by tens of cm⁻¹, and can hide a weak instability. A mode can be low because its atoms are heavy, so these shares needn't show which atom is held most loosely.", "The fitted force constants give no imaginary phonon.", "Its harmonic spectrum, by frozen waves, leaves it unsettled whether any mode is imaginary.", "The remaining notes are on the crystal's structure and ground state.", "The ground state's bands, in r²SCAN+rVV10, touch or overlap only slightly, and that functional can close a real gap."]}, "run_times": {"this_property": ["Drawing of randomly displaced supercells: 1 s on 4 vCPUs (Intel Xeon).", "r²SCAN+rVV10 single point, 248 runs: from 5 s (18 atoms, 48 k-points) to 58 s (30 atoms, 42 k-points) on 16 vCPUs, summing to 75 min.", "phono3py and FourPhonon, phonon Boltzmann transport with three-phonon scattering and randomly sampled four-phonon processes, after a fit of force constants to given forces (6 atoms, 2,299 three-phonon q-points): 12 min on 16 vCPUs (Intel Xeon).", "Together these used 23 vCPU-hours."]}}